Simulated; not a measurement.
{"formula": "Mg3Ga2Sn", "space_group": "P4/mmm", "property": "Bader charges", "method": {"name": "r²SCAN, with Bader's analysis of the density", "program": "our DFT code", "known_error": "In our tests on over 100 crystals, our DFT code's and VASP's mean charges of an element differed by 0.01 e in the median, and by about 0.3 e at most, in perchlorates, where our DFT code's match a calculation with all the electrons."}, "notes": ["A Bader charge is not an oxidation state: in a salt it's usually smaller, and in an alloy it also counts how the atoms share the space.", "Our own script averages the atoms' charges, and gives any maximum of the density on a bond between two like atoms of a non-metal or metalloid to those atoms.", "Electrons between the atoms, as in an electride, count as an atom's unless the density has a maximum there.", "The values leave out spin–orbit coupling."], "structure": {"cell": {"a": 3.169, "c": 12.102}, "sites": [["Mg", "1a", 0, 0, 0], ["Mg", "2g", 0, 0, 0.3104], ["Ga", "2h", 0.5, 0.5, 0.1572], ["Sn", "1d", 0.5, 0.5, 0.5]], "relaxed_in": "r²SCAN", "starting_structure": "a calculated one from the Alexandria database"}, "values": {"mean_charges_e": {"Mg": 1.5, "Ga": -1.64, "Sn": -1.24}, "mean_basin_volumes_Å3": {"Mg": 7.1, "Ga": 32.1, "Sn": 35.9}}, "ground_state": {"method": "r²SCAN", "program": "our DFT code", "energy_above_hull_meV_per_atom": 102, "magnetic_order": "none"}, "run_times": {"this_property": ["Our DFT code, r²SCAN single point with Bader charges (6 atoms, 726 k-points): 11 s on 4 vCPUs (AMD EPYC)."]}}